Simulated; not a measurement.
{"formula": "KCr5S8", "space_group": "C2/m", "property": "surface energy and band edges", "of": {"face": "(9 1 -1)", "termination": "CrS3 (out of KCr5S8), with KCr4S5 (out of KCr5S8) at 1.67 Å and KCr5S8 at 3.36 Å beneath it as cut"}, "method": {"name": "r²SCAN on a slab, with HSE06 for the band edges that are marked so", "program": "dft", "known_error": "Magnets with a gap are untested, and on ten faces of other crystals ionisation energies were on average 0.8 eV too low in r²SCAN and 0.4 eV off in HSE06, and up to 1.7 and 1.1 too low."}, "notes": ["The slab was started in the crystal's magnetic order, and no other was tried at the face.", "The band edges are the crystal's own, and leave out the face's states in the gap.", "The moments are sizes, for each element's outermost atoms, however deep those lie. Each is within a sphere whose radius is about 0.4 of its atom's shortest bond, so a change in that bond at the face changes the value by that alone.", "The cut isn't flat, but goes round some atoms.", "The cut breaks 11.9 Cr–S (2.36 to 2.52 Å), 9.3 K–S (3.33 to 3.58 Å) and 1.3 Cr–Cr (2.97 Å) bonds per nm², for the two new faces together.", "The slab's atoms weren't shaken in DFT, so any distortion that orders the orbitals at the face may have been missed. In our tests with a U on six faces whose ions have a choice of orbitals, shaking lowered two surface energies, by 12 and 23%.", "The slab is bare and stoichiometric. A learned potential (PET-OMat) chose its cut and starting positions, from which r²SCAN relaxed it, with its middle held. A reconstruction may have been missed.", "The remaining notes are on the crystal's structure and ground state.", "r²SCAN can choose the wrong magnetic order, or give one to a crystal that really has none."], "caution": "Some of these results are doubtful; see the notes after them.", "values": {"surface_energy_J_per_m2": 0.8, "ionisation_energy_eV": 5.3, "electron_affinity_eV": 4.22, "ionisation_energy_hse06_eV": 5.82, "electron_affinity_hse06_eV": 3.93, "gap_at_face_eV": 0.66, "filled_surface_states_above_valence_top_eV": 0.12, "empty_surface_states_below_conduction_bottom_eV": 0.29, "tensile_surface_stress_averaged_over_directions_N_per_m": 0.4, "outer_atoms_move_out_from_slab_middle_A": {"S": {"least": -0.28, "greatest": 0.25}, "Cr": -0.31}, "moment_within_spheres_of_topmost_atoms_μB": {"Cr": 2.56}, "their_moment_within_spheres_in_the_crystal_μB": {"Cr": 2.64}}, "structure": {"cell": {"a": 17.772, "b": 3.489, "c": 8.675, "beta": 105.01}, "sites": [["K", "2a", 0, 0, 0], ["Cr", "2d", 0, 0.5, 0.5], ["Cr", "4i", 0.1571, 0, 0.4785], ["Cr", "4i", 0.2051, 0, 0.8327], ["S", "4i", 0.0746, 0, 0.6541], ["S", "4i", 0.2616, 0, 0.345], ["S", "4i", 0.3293, 0, 0.0141], ["S", "4i", 0.4145, 0, 0.675]], "relaxed_in": "r²SCAN", "starting_structure": "a measured one from the Crystallography Open Database", "slab": {"atoms": 252, "thickness_A": 15.5, "surface_cell": {"a": 16.23, "b": 18.7, "gamma": 94.8}}}, "ground_state": {"method": "r²SCAN", "program": "dft", "energy_above_hull_meV_per_atom": 0, "magnetic_order": "antiferromagnetic"}, "notes_on_the_results": {"notes": ["Relaxing moves K atoms by up to 3.0 Å, so the values are of a face that has rearranged, and may no longer end as it was cut.", "Another cut of this face gives 0.9 J/m².", "The remaining notes are on the crystal's structure and ground state.", "Against the structure on which the magnetic orders were first compared, the lowest one's relaxation strains the crystal by up to 1.4% and shifts atoms by up to 0.09 Å.", "Without a U, the gap in r²SCAN of a compound with moments on an open d shell can be several times too narrow."]}, "run_times": {"this_property": ["The learned potential PET-OMat, first guess at the structure, which DFT may not use (28 atoms): 9 s on 4 vCPUs (AMD EPYC).", "The learned potential PET-OMat, screening and relaxations of candidate slabs, 6 runs: from 7 s (at most 96 atoms) to 7.3 min (at most 200 atoms, 10 faces) on 16 vCPUs, summing to 18 min.", "r²SCAN relaxation in a fixed cell, 5 runs (spin-polarised, cell with vacuum): from 57 s (56 atoms, 6 k-points, 4 steps) to 5.8 min (112 atoms, 12 k-points, 4 steps) on 16 vCPUs (AMD EPYC), summing to 17 min.", "r²SCAN relaxation in a fixed cell, 3 runs (252 atoms, 4 k-points, spin-polarised, cell with vacuum): from 4.2 min to 11 min (both of those: 6 steps) on 32 vCPUs, summing to 20 min.", "r²SCAN single point, 13 runs (spin-polarised): from 23 s (28 atoms, 80 k-points) to 6.8 min (252 atoms, 4 k-points, cell with vacuum) on 16 vCPUs (AMD EPYC), summing to 31 min.", "r²SCAN single point, 2 runs (252 atoms, 4 k-points, spin-polarised, cell with vacuum): 6.7 to 7.1 min each on 32 vCPUs (Intel Xeon).", "r²SCAN single point with band energies, 3 runs (spin-polarised): from 10 s (28 atoms, 24 k-points, bands at 1 k-point) to 21 min (252 atoms, 4 k-points, bands at 14 k-points, cell with vacuum) on 16 vCPUs (AMD EPYC), summing to 29 min.", "r²SCAN single point with band energies, 2 runs (252 atoms, 4 k-points, bands at 10 k-points, spin-polarised, cell with vacuum): 16 to 18 min each on 32 vCPUs (Intel Xeon).", "HSE06 single point with band energies (28 atoms, 24 k-points, bands at 3 k-points, spin-polarised): 55 s on 32 vCPUs (AMD EPYC).", "HSE06 single point, 4 runs (spin-polarised, cell with vacuum): from 6.1 min (56 atoms, 6 k-points) to 14 min (168 atoms, 1 k-point) on 16 vCPUs (AMD EPYC), summing to 45 min.", "Together these used 74 vCPU-hours.", "These runs were for 4 cuts of its faces together."]}}